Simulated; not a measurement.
{"formula": "CaMg3Pd", "space_group": "Pnma", "property": "relaxed structure and formation energy", "method": {"name": "r²SCAN", "program": "dft", "known_error": "On alloys and other crystals with few anions or none in our tests, it missed measured formation enthalpies by 0.05 eV per atom and volumes by 1.5% on average. Its competing phases and elements may have used any of our builds. Put on one zero, their energies agreed within 0.13 meV per atom in nine of ten, but about one magnetic run in fifty ended in another state."}, "notes": ["A learned potential took the relaxation's first steps, and DFT finished it. No distortion of lower symmetry was looked for, except any that an order of spins or orbitals brings, so the crystal may be unstable against one.", "The hull is built from a list of measured and predicted phases of these elements, in the same method. Most of those were relaxed by a learned potential and then loosely by DFT, which in a few left the potential's cell as it was.", "In our tests the cohesive energies of 22 transition metals missed by 0.4 eV per atom on average, and a compound carries its elements' errors in proportion.", "The states at the Fermi level are averaged over about 0.1 eV.", "A label such as Mg1 counts that element's sites, in the structure's order.", "The formation energy is relative to fcc Ca, hcp Mg and fcc Pd (ferromagnetic in r²SCAN, unlike the real metal; the moments lower that metal by about 10 meV per Pd atom).", "Our list of phases has no other structure of this formula, so none was compared."], "structure": {"cell": {"a": 9.211, "b": 4.238, "c": 12.117}, "sites": [["Ca", "4c", 0.1841, 0.25, 0.0112], ["Mg", "4c", 0.0461, 0.25, 0.4194], ["Mg", "4c", 0.3442, 0.25, 0.278], ["Mg", "4c", 0.4018, 0.25, 0.7306], ["Pd", "4c", 0.1348, 0.25, 0.6355]], "relaxed_in": "r²SCAN", "before_relaxation": {"source": "a calculated one from the Alexandria database", "space_group": "Pnma", "cell": {"a": 9.345, "b": 4.195, "c": 12.173}, "sites": [["Ca", "4c", 0.1835, 0.25, 0.0109], ["Mg", "4c", 0.0472, 0.25, 0.4178], ["Mg", "4c", 0.3431, 0.25, 0.2805], ["Mg", "4c", 0.4035, 0.25, 0.7278], ["Pd", "4c", 0.1357, 0.25, 0.6356]]}}, "values": {"formation_energy_eV_per_atom": -0.379, "energy_above_hull_meV_per_atom": 14, "cohesive_energy_eV_per_atom": 2.64, "band_gap_eV": 0.0, "states_at_fermi_level_per_eV_per_atom": 0.48, "unenhanced_sommerfeld_coefficient_mJ_per_K2_per_mol_of_atoms": 1.12, "density_g_per_cm3": 3.08, "volume_Å3_per_atom": 23.65, "magnetic_order": "none", "dimensions_of_bonding": 3, "is_polar": false, "nearest_neighbours_Å": {"Mg–Pd": 2.69, "Ca–Pd": 3.09}, "neighbours": {"Ca": "2 Pd at 3.09 Å (87° apart), 11 Mg at 3.44 to 4.04 Å and 2 Ca at 4.01 Å", "Mg1": "3 Pd (1 at 2.74 and 2 at 2.78 Å), 6 Mg at 3.00 to 3.24 Å and 3 Ca (1 at 3.44 and 2 at 3.45 Å) [distorted cuboctahedron]", "Mg2": "2 Pd at 2.74 Å (101° apart), 6 Mg at 3.03 to 3.24 Å and 3 Ca (2 at 3.54 and 1 at 3.55 Å)", "Mg3": "2 Pd at 2.69 and 2.72 Å (168° apart), 6 Mg (2 at 3.15 and 4 at 3.16 Å) and 4 Ca (2 at 3.49, 1 at 3.92 and 1 at 3.95 Å)", "Pd": "7 Mg at 2.69 to 2.78 Å and 2 Ca at 3.09 Å"}, "lowest_mixture_of_other_formulas": [{"formula": "CaMg2Pd", "space_group": "Cmcm", "share_of_atoms": 0.585, "formation_energy_eV_per_atom": -0.476, "structure_is_by_analogy": true}, {"formula": "Mg26Pd7", "space_group": "Fm-3", "share_of_atoms": 0.254, "formation_energy_eV_per_atom": -0.366, "structure_is_by_analogy": true}, {"formula": "CaMg2", "space_group": "P6_3/mmc", "share_of_atoms": 0.162, "formation_energy_eV_per_atom": -0.131, "structure_is_from": "the Materials Project"}], "energy_above_that_mixture_meV_per_atom": 14}, "notes_on_the_results": {"notes": ["The relaxed crystal is itself among the listed phases, one from Alexandria.", "No moments survive from a start with parallel spins."]}, "run_times": {"relaxation_and_ground_state": ["The learned potential PET-MAD, first guess at the structure, which DFT may not use (20 atoms): 11 s on 4 vCPUs (Intel Xeon).", "r²SCAN single point, 2 runs (20 atoms): 22 s (72 k-points, light settings) and 35 s (20 k-points, spin-polarised) on 4 vCPUs (AMD EPYC).", "r²SCAN single point, 2 runs (20 atoms): 15 s (72 k-points, spin-polarised, light settings) and 23 s (192 k-points) on 16 vCPUs (AMD EPYC).", "r²SCAN relaxation (20 atoms, 84 k-points, 5 steps): 22 s on 16 vCPUs (AMD EPYC).", "r²SCAN single point with band energies (20 atoms, 120 k-points, bands at 117 k-points): 42 s on 16 vCPUs (AMD EPYC).", "Together these used 32 vCPU-minutes."]}}